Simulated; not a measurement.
{"formula": "CsIn(SO4)2", "space_group": "P-3", "property": "effective masses", "method": {"name": "r²SCAN without spin–orbit coupling or phonons, as the bare bands' conductivity masses, averaged over each edge's carriers at 300 K", "program": "The DFT code and BoltzTraP2 26.3.1", "known_error": "We have no test on bands as narrow as its holes', whose masses depend strongly on the functional, and whose real carriers often hop as small polarons, while in our tests the electrons' masses of 12 semiconductors were 8% off HSE06's."}, "notes": ["A carrier's mass is the harmonic mean over directions.", "The distance to the next band is the least at one k-point, among the states within 0.1 eV of the edge.", "The remaining notes are on the crystal's structure and ground state.", "The gap in r²SCAN is typically 20 to 30% too narrow, by our tests."], "values": {"electron_mass_mₑ": 0.8, "electron_masses_by_direction_mₑ": {"in the ab plane": 0.71, "along c": 1.0}, "electron_density_of_states_mass_mₑ": 0.77, "effective_density_of_conduction_states_at_300_K_per_cm3": 1.7e+19, "conduction_bottom_at": "Γ", "distance_to_the_next_conduction_band_eV": 2.45, "hole_mass_mₑ": 4.8, "hole_masses_by_direction_mₑ": {"in the ab plane": 6.0, "along c": 3.4}, "hole_density_of_states_mass_mₑ": 7.4, "effective_density_of_valence_states_at_300_K_per_cm3": 5.1e+20, "valence_top_at": "A", "distance_to_the_next_valence_band_eV": 0.0}, "structure": {"cell": {"a": 4.991, "c": 8.946}, "sites": [["Cs", "1a", 0, 0, 0], ["In", "1b", 0, 0, 0.5], ["S", "2d", "1/3", "2/3", 0.3], ["O", "2d", "1/3", "2/3", 0.1377], ["O", "6g", 0.0689, 0.3721, 0.3564]], "relaxed_in": "r²SCAN", "starting_structure": "a calculated one, made by putting other elements into a structure from the Materials Project or the Crystallography Open Database and relaxing it with the learned potential PET-OMat"}, "ground_state": {"method": "r²SCAN", "program": "dft", "energy_above_hull_meV_per_atom": 0, "magnetic_order": "none"}, "notes_on_the_results": {"notes": ["Two bands meet at the valence top, to within 5 meV."]}, "run_times": {"this_property": ["r²SCAN single point with band energies, 2 runs (12 atoms, 75 k-points): 20 s (bands at 62 k-points) and 21 s (bands at 58 k-points) on 4 vCPUs (Intel Xeon).", "r²SCAN single point with band energies, 3 runs (12 atoms, 75 k-points): from 5 s (bands at 174 k-points) to 27 s (bands at 320 k-points) on 16 vCPUs, summing to 39 s.", "BoltzTraP2, band interpolation and Boltzmann transport (12 atoms, 7 bands, 258 irreducible k-points): 9 s on 4 vCPUs (Intel Xeon).", "Together these used 14 vCPU-minutes."]}}